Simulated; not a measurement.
{"material": "amorphous Si₅₆B₂₅Al₁₀Li₉ oxide", "nominal_atomic_percent": {"Al": 3.72, "B": 9.29, "Li": 3.35, "O": 62.83, "Si": 20.82}, "how_its_cells_were_made": "The learned potential PET-MAD-S 1.6 cooled 6 melts of about 98 atoms (starting temperature 4100 to 4500 K) at 110 to 120 K/ps, with its pressure corrected to DFT's, to 45% of their starting temperature, and then to 300 K in a few ps. VASP, in r²SCAN+rVV10 without spin, then relaxed each glass's atoms and volume at 0 K. Springs kept the hot anions from pairing. So fast a quench leaves more disorder than a real glass has, and the composition may really crystallise or unmix.", "cell": "Number 1 of 6. One cell's values scatter about the glass's.", "atoms_in_the_cell": {"Al": 4, "B": 9, "Li": 3, "O": 63, "Si": 21}, "structure": {"method": "A learned potential's quench, last relaxed in r²SCAN+rVV10 by our DFT code.", "cubic_cell_side_angstrom": 11.358, "positions_angstrom": {"Al": [[7.95, 9.58, 7.82], [7.69, 8.32, 1.55], [7.13, 2.82, 5.54], [1.59, 6.65, 2.26]], "B": [[2.91, 2.38, 7.91], [6.59, 5.55, 1.16], [4.09, 8.01, 7.12], [5.46, 2.73, 8.02], [8.21, 1.62, 10.76], [3.52, 9.43, 5.05], [8.51, 9.95, 3.13], [3.34, 8.47, 0.72], [10.05, 10.97, 1.44]], "Li": [[6.54, 1.3, 1.79], [7.26, 0.8, 8.09], [9.84, 2.66, 5.68]], "O": [[4.23, 2.1, 7.91], [2.36, 9.96, 4.59], [4.86, 7.03, 6.53], [11.28, 9.65, 3.83], [7.84, 9.37, 0.2], [6.85, 8.28, 7.62], [4.68, 5.8, 9.56], [6.41, 2.41, 7.09], [10.66, 1.61, 7.62], [6.39, 4.86, 11.32], [5.47, 10.35, 10.96], [8.61, 1.56, 9.42], [2.63, 4.34, 5.7], [2.47, 3.66, 8.17], [8.92, 11.02, 2.24], [3.2, 9.86, 0.77], [8.64, 10.24, 4.47], [0.44, 10.71, 8.26], [10.98, 2.4, 10.2], [6.97, 5.57, 7.47], [11.11, 3.16, 1.45], [0.45, 8.98, 6.29], [3.95, 1.03, 0.14], [1.49, 5.17, 1.34], [4.05, 3.67, 11.0], [7.19, 6.75, 1.19], [11.23, 5.67, 9.09], [0.03, 7.4, 2.28], [9.59, 5.97, 6.97], [5.02, 2.64, 1.87], [6.21, 4.96, 2.34], [0.22, 4.25, 6.86], [2.32, 2.63, 1.32], [7.56, 10.91, 6.72], [2.22, 6.65, 10.03], [1.36, 3.67, 3.51], [9.62, 9.23, 7.83], [10.84, 9.86, 1.32], [6.09, 3.1, 4.21], [3.56, 9.01, 6.35], [8.31, 1.53, 5.21], [10.47, 0.69, 0.73], [7.45, 6.74, 5.48], [2.01, 1.39, 7.61], [7.42, 10.52, 9.2], [5.11, 11.12, 2.1], [6.35, 0.07, 4.36], [0.52, 0.16, 5.74], [1.85, 6.18, 7.5], [8.37, 4.07, 5.66], [2.76, 7.73, 1.64], [3.9, 4.4, 3.44], [3.83, 8.04, 8.46], [4.63, 9.42, 4.22], [2.04, 6.22, 3.89], [5.83, 3.45, 9.13], [0.52, 8.18, 8.77], [8.78, 2.54, 0.24], [9.11, 8.64, 2.7], [7.33, 0.71, 11.28], [6.97, 9.46, 2.8], [9.53, 3.78, 8.42], [4.17, 7.94, 11.1]], "Si": [[11.2, 9.25, 7.79], [2.47, 4.71, 4.14], [5.32, 3.81, 3.02], [10.47, 4.97, 7.85], [0.62, 0.63, 7.31], [1.23, 3.7, 1.88], [5.25, 4.46, 10.25], [8.17, 5.51, 6.32], [3.77, 7.11, 9.79], [4.38, 10.92, 0.63], [5.68, 10.31, 3.4], [10.39, 2.24, 0.37], [7.76, 0.01, 5.22], [9.99, 2.32, 8.92], [1.11, 6.71, 8.88], [7.05, 10.48, 10.73], [1.81, 4.62, 7.04], [6.45, 6.99, 6.8], [10.78, 8.8, 2.55], [3.8, 2.52, 0.75], [0.81, 10.01, 5.11]]}}, "density": {"method": "The volume that VASP's r²SCAN+rVV10 gave after the learned potential's quench.", "known_error": "It was 4% from the measured density (root mean square) in 45 oxide glasses and dense films.", "g_per_cm3": 2.07}, "thermal_conductivity": {"method": "Calculated by the harmonic theory of Allen and Feldman, in r²SCAN+rVV10 without spin, by our plane-wave PAW DFT code. That relaxed the cell's atoms again at its volume, to 0.003 eV/Å, and found its force constants by perturbation theory, at 500 eV and Γ. They were interpolated to 4×4×4 wavevectors, with the long-ranged forces of the Born charges. A mode's diffusivity sums its couplings to the others by the heat flux, and we gave that sum's delta function a Gaussian's standard deviation of 1.6 meV, which is four spacings of the lower half of the modes. The modes have Bose–Einstein statistics, and the structure is frozen at every temperature. Anharmonicity, the long free paths of sound waves, any electrons' heat and a film's interfaces are left out.", "known_error": "It usually reads low, and it failed its check on films. For about 55 bulk oxide glasses at room temperature, it gave a median 0.8 of the measured value, and 0.65 to 1.1 for eight in ten. About a quarter of those were measured as diffusivities, which we multiplied by our own heat capacities. For 19 oxide and nitride films the median was 0.8 too, but that range was 0.5 to 1.6, and it predicted the changes between one laboratory's films no better than assuming none. In–Zn and In–Ga–Zn oxides read 0.45 to 0.75, and no oxide of Hf or Zr could be checked. Other temperatures are nearly unchecked, and the cold values can be much lower still, as Si₃N₄'s was at 100 K.", "at_300_k_w_per_m_k": 0.775, "along_x_y_and_z_at_300_k_w_per_m_k": [0.693, 0.886, 0.746], "by_temperature_w_per_m_k": {"100 K": 0.401, "150 K": 0.544, "200 K": 0.645, "250 K": 0.719, "300 K": 0.775, "400 K": 0.854, "500 K": 0.905, "600 K": 0.939}}, "dielectric_response": {"method": "Perturbation theory in r²SCAN+rVV10 by our DFT code, on a shifted 2×2×2 mesh, with the ions' part from the harmonic modes at Γ. One soft mode can dominate that part in a cell.", "known_error": "These weren't themselves checked against measurements. In 356 oxide cells both constants were a median 2% above those of a method in VASP, whose static constant erred by about 25% against measured oxides. That one was 1.6 to 1.8 times too high for five of nine films with much La or Zr, and only 0.4 to 0.6 of the four highest measured constants, those of Nb₂O₅, SrTa₂O₆, LaLuO₃ and a bismuth borate.", "electronic_dielectric_constant": 2.12, "static_dielectric_constant": 3.96, "mean_born_charges_e": {"Al": 2.7, "B": 2.26, "Li": 1.09, "O": -1.58, "Si": 3.09}}, "run_times": ["r²SCAN+rVV10 relaxation, perturbation theory with a field and Allen–Feldman sums in our DFT code (100 atoms): 477 s on 16 vCPUs (AMD EPYC)."]}